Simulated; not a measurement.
{"formula": "Ag3In2(PO4)3", "space_group": "C2/c", "property": "vacancy", "of": {"defect": "Ag vacancy", "site": ["Ag", "4e", 0, 0.4976, 0.25], "charge": 0}, "method": {"name": "r²SCAN supercell, relaxed in a fixed cell", "program": "dft", "known_error": "In 25 pure metals the vacancy's energy was 0.3 eV from the measured one on average and up to 1.1 eV off, and five vacancies other than O's in compounds with a gap were 0.2 to 1.1 eV too low; no alloy or metallic compound was checked, and of magnetic compounds only two oxides, whose O vacancies were 0.3 and 0.9 eV too high."}, "notes": ["It is in a supercell of 120 atoms that repeats every 11.7 Å.", "In the compound the chemical potential of Ag is at most its element's, and wherever it is lower, the vacancy costs less by as much.", "Only the neutral defect was calculated, though in a crystal with a gap a charged one may cost less.", "An element's sites are numbered in the order in which the structure lists them.", "The remaining notes are on the crystal's structure and ground state.", "r²SCAN puts Cu's and Ag's filled d levels too high, so such a compound's gap is typically 0.8 to 1.5 eV too narrow, and can close."], "caution": "Some of these results are doubtful; see the notes after them.", "values": {"formation_energy_with_its_atom_put_in_its_element_eV": 0.31, "the_same_with_no_atom_moved_eV": 0.66, "element_as": "fcc Ag (space group Fm-3m)", "change_of_net_moment_muB": null}, "structure": {"cell": {"a": 12.635, "b": 12.875, "c": 6.621, "beta": 113.61}, "sites": [["Ag", "4a", 0, 0, 0], ["Ag", "4e", 0, 0.2188, 0.25], ["Ag", "4e", 0, 0.4976, 0.25], ["In", "8f", 0.2276, 0.3439, 0.1533], ["P", "4e", 0, 0.7695, 0.25], ["P", "8f", 0.2401, 0.3986, 0.6371], ["O", "8f", 0.0522, 0.3009, 0.9555], ["O", "8f", 0.0904, 0.1583, 0.7203], ["O", "8f", 0.1386, 0.0727, 0.3344], ["O", "8f", 0.1684, 0.4984, 0.6298], ["O", "8f", 0.1758, 0.3383, 0.4205], ["O", "8f", 0.241, 0.329, 0.8307]], "relaxed_in": "r²SCAN", "starting_structure": "a calculated one from the Materials Project"}, "ground_state": {"method": "r²SCAN", "program": "dft", "energy_above_hull_meV_per_atom": 0, "magnetic_order": "none"}, "notes_on_the_results": {"notes": ["Of the sites that DFT relaxed, the cheapest is Ag3. In the unrelaxed cell, electrons or holes crowd the bands, for which our own rough estimate has taken 0.24 eV off. Without such corrections, relaxing gains 0.47 eV.", "Relaxing moves the nearest atoms: 8 O by 0.10 Å outwards on average.", "It has a moment of 0.44 μB. This cell's electrons don't divide between the spins in whole numbers, as a lone defect's would, so its moment is unsure. The crystal's gap in r²SCAN is 1.67 eV, and the vacancy leaves 1.0 holes in the valence band or near it. Electrons or holes crowd the band of so small a cell, and an estimate of that, 0.12 eV, has been taken off the energy. Even so, the vacancy's energy can lie 0.5 eV from a lone one's.", "Many real oxides, nitrides and halides trap a hole on one or two anions beside a cation's vacancy, and a functional without exact exchange tends to spread it. So such a vacancy's empty levels may lie much deeper in the gap, and nothing here shows that it is a shallow acceptor.", "A learned potential (PET-OMat) gave DFT its first guesses. It also pushed the atoms around this vacancy to look for other minima, and the lowest that it reached in that way led DFT to a higher form. Also relaxed: Ag3 from a pushed guess, 0.09 eV higher (its largest move is Ag's 1.60 Å and its shortest new contact is Ag–O at 2.74 Å); Ag2, 0.44 eV higher (its largest move is Ag's 0.87 Å and its shortest new contact is Ag–O at 2.41 Å); Ag1, 0.62 eV higher (its largest move is Ag's 0.17 Å)."]}, "run_times": {"this_property": ["The learned potential PET-OMat, relaxations of a supercell with a vacancy (119 atoms, 3 defect positions): 4.1 min on 16 vCPUs (Intel Xeon).", "r²SCAN relaxation in a fixed cell, 11 runs (6 k-points): from 64 s (119 atoms, spin-polarised, 5 steps) to 4.5 min (119 atoms, 6 steps) on 16 vCPUs, summing to 22 min.", "r²SCAN single point, 16 runs: from 19 s (40 atoms, 48 k-points) to 8.9 min (119 atoms, 16 k-points, spin-polarised) on 16 vCPUs, summing to 36 min.", "r²SCAN single point (40 atoms, 18 k-points): 24 s on 4 vCPUs (Intel Xeon).", "Together these used 17 vCPU-hours.", "Its runs, timed or not, include those on the perfect crystal, but not any shared ones behind its element's energy."]}}